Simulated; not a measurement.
{"film": "amorphous InGaZnO₄", "defect": "an oxygen vacancy", "method": "Plane-wave PAW DFT in VASP 6.6.1, with the potentials In_d, Ga_d_GW, Zn, O and H, at 450 eV, in a periodic amorphous cell of about 72 metal atoms, made self-consistent at the one k-point (¼, ¼, ¼). Each run begins with a rough one in PBEsol, which in a charged cell gives a BRMIX warning, as it starts from neutral atoms. Every run is a single point at a structure that r²SCAN relaxed in our DFT code, in a cell that a learned potential had quenched. A defect's structure is a minimum from a search about one site. It needn't be the lowest there, nor its charge the stable one. The cell has one defect for about 100 O, and a uniform background cancels any charge. Its O are matched to the perfect film's by the least movement, which also names any vacant site, and a distance from the defect is from the nearest of that site and its H. r²SCAN and LAK are meta-GGAs, and HSE06 is a screened hybrid. A quadrupole coupling, as NMR sees it, is C_Q = eQV_zz/h, where V_zz is the largest principal value in size of the electric field gradient at the nucleus, with the atoms at rest and no spin. η is that tensor's asymmetry, from 0 to 1, and near 1 the sign of C_Q means little. Q is 2.85783 for ²H, −25.58 for ¹⁷O, 772 for ¹¹⁵In, 107 for ⁷¹Ga and 122 for ⁶⁷Zn, in mb (Pyykkö, Mol. Phys. 116, 1328, 2018), the last good to 8%. The cores are frozen, so their polarisation is left out. The atoms described are any H, any hydroxyl's O, the nearest metal to any H on metal and, where electrons are trapped, the nearby metal or pair of metals whose spheres gain most s electrons in r²SCAN. Beside an H, those must also match the metals that hold the electrons in our DFT code. If that leaves no O or no metal, the most changed one is added, which is that within 4 Å whose 1s level the defect moves most, up or down. In, Ga and Zn count as bonded to O within 2.65, 2.35 and 2.5 Å, and to H within 2.45, 2.2 and 2.25, and H to O within 1.3.", "film's_making": "The film is modelled by 8 cubic, periodic and stoichiometric cells of 168 atoms, with no surface and no hydrogen of their own. A learned potential cooled each from a melt, at 10 K/ps from 1,900 to 700 K, at no pressure. r²SCAN relaxed the cells to zero pressure, though a cube keeps a shear stress of about 1 GPa, and aged them: it put a vacancy (neutral, and +2) or a proton at each O, or a hydride beside each metal atom, relaxed, undid that and relaxed again, and kept any form that was over 0.04 eV lower with no O–O or metal–metal bond. A wider search can still find lower ones. A sputtered or ALD film isn't made so, and its structure may differ.", "known_errors": "Against PySCF's r²SCAN with all electrons in 11 small molecules, the gradients at In, Ga and Zn were on average 10 to 12% too small with the usual potentials, and 2 to 4% with semicore ones, which free the next s and p shells. With either they were about 4% too small at O, and 3% too large at H. In four cells of amorphous InGaZnO₄, semicore potentials raised In's by 10%, Ga's by 9% and Zn's by 4%. No value here is corrected for that. In five defects' cells with the usual potentials, a cutoff of 600 eV or four k-points moved an element's in r²SCAN by under 1% on average. No larger cell was tried, and no second code has repeated a film.", "lab_check": "Against seven measured couplings of Zn, Ga and O in crystalline oxides and hydroxides, r²SCAN's median miss was 20%, which misses our bar of 15%, LAK's 20% and HSE06's 18%. r²SCAN's were 20 to 26% too small at three Ga, 43% at the one Zn, and up to 17% too large at three O. With semicore potentials, which we tried afterwards, its median miss was 18%. We found none at In or H, or in a film.", "series": "Quadrupole couplings: oxygen vacancies in amorphous InGaZnO₄", "cell": {"name": "cell 4, site 136", "atoms_with_no_defect": "In24 Ga24 Zn24 O96", "side_Å": 12.96, "film's_density_g/cm³": 5.84}, "charge": "+2", "metals_about_the_vacant_site_in_the_perfect_film": "In3Ga", "atoms_within_4_Å_of_the_defect_or_described_below,_by_their_numbers_in_this_cell,_xyz_in_Å": "the vacant site: 0.00 0.00 0.00; In 8: 1.34 -0.79 1.46; O 137: 1.75 -0.99 -0.92; O 117: 1.03 1.27 1.53; Ga 31: 0.76 2.22 -0.04; O 105: -0.67 -1.02 2.14; In 18: -2.20 0.06 1.26; O 132: -0.54 2.19 -1.28; In 17: 0.69 -1.17 -2.73; O 138: -1.84 2.19 1.13; O 165: -3.02 0.51 -0.61; O 77: -1.20 -1.79 -2.35; O 98: 2.40 2.01 -0.96; Ga 44: -2.32 2.22 -0.75; In 21: 3.52 0.20 -0.81; O 157: 2.09 -2.76 1.14; O 123: -1.51 -3.43 0.45; O 136: 1.03 0.62 -3.66; O 163: 0.85 -3.58 -1.13; Ga 42: -1.66 -3.27 -1.36; Ga 39: 2.61 -2.92 -0.72", "about_this_form": ["The film doesn't go back once this defect is undone, so its changes include a lasting rearrangement."], "nuclei": [{"nucleus": "¹⁷O of atom 137", "is": "the most changed O within 4 Å", "neighbours_(and_how_many_O_each_metal_has)": "In at 2.12 Å (4 O), Ga at 2.12 Å (6 O), In at 2.13 Å (6 O), In at 2.42 Å (6 O)", "from_the_defect_Å": 2.21, "in_the_perfect_film": "Ga at 1.90 Å (6 O), In at 2.03 Å (4 O), In at 2.09 Å (6 O)", "moved_from_there_Å": 0.86, "in_the_perfect_film_in_r²SCAN": {"C_Q_MHz": 3.48, "η": 0.16}, "C_Q_MHz": {"r²SCAN": -2.98, "LAK": -2.77, "HSE06": -3.17}, "η": {"r²SCAN": 0.3, "LAK": 0.32, "HSE06": 0.3}}, {"nucleus": "¹¹⁵In of atom 17", "is": "the most changed metal within 4 Å", "neighbours": "O at 2.02, 2.05, 2.12 and 2.22 Å; nearest metal Zn at 3.28 Å", "from_the_defect_Å": 3.05, "in_the_perfect_film": "O at 2.03, 2.03, 2.05 and 2.11 Å; nearest metal Zn at 3.22 Å", "moved_from_there_Å": 1.05, "in_the_perfect_film_in_r²SCAN": {"C_Q_MHz": 221, "η": 0.34}, "C_Q_MHz": {"r²SCAN": -242, "LAK": -238, "HSE06": -256}, "η": {"r²SCAN": 0.52, "LAK": 0.53, "HSE06": 0.53}}], "other_atoms_within_4_Å": {"columns": "the atom (and its neighbours), its distance from the defect in Å, C_Q in MHz in the perfect film in r²SCAN, the same here in r²SCAN, LAK and HSE06, and η here in r²SCAN", "rows": ["In 8 (6 O, was 5 O) 2.14 -126 -261 -258 -276 0.46", "O 117 (In2Ga, was In3Ga) 2.24 5.10 6.17 5.81 6.40 0.25", "Ga 31 (4 O, was 6 O) 2.34 13.6 -20.0 -20.1 -21.1 0.21", "O 105 (In3) 2.46 5.02 6.54 6.06 6.84 0.21", "In 18 (5 O, was 6 O) 2.54 -152 -202 -199 -216 0.28", "O 132 (Ga2Zn) 2.60 4.64 4.36 4.03 4.51 0.91", "O 138 (InGa2) 3.07 -4.30 5.07 4.83 5.21 0.79", "O 165 (InGaZn) 3.12 5.10 5.41 4.95 5.66 0.40", "O 77 (In2Ga) 3.18 5.38 4.73 4.33 4.98 0.69", "O 98 (In2GaZn) 3.27 0.80 1.34 1.29 -1.39 0.88", "Ga 44 (4 O) 3.30 24.7 24.2 24.3 25.1 0.46", "In 21 (6 O) 3.61 230 200 196 209 0.56", "O 157 (In2Ga2) 3.65 -1.23 -1.03 -1.03 1.01 0.95", "O 123 (InGa2) 3.77 4.78 5.27 4.82 5.54 0.10", "O 136 (In2Zn) 3.85 4.93 5.36 4.89 5.62 0.65", "O 163 (In2Ga) 3.85 4.18 3.98 3.72 4.20 0.32", "Ga 42 (4 O) 3.91 19.8 19.2 19.3 19.7 0.43", "Ga 39 (6 O) 3.98 -6.5 14.8 15.0 15.2 0.35"]}, "run_times": ["r²SCAN ground state, with core levels and field gradients, in VASP, 2 runs (167 to 168 atoms): 878 to 1,881 s each on 16 vCPUs (AMD EPYC, Intel Xeon).", "LAK ground state, with core levels and field gradients, in VASP (167 atoms): 869 s on 16 vCPUs (AMD EPYC).", "HSE06 ground state, with core levels and field gradients, in VASP (167 atoms): 4,222 s on 16 vCPUs (AMD EPYC)."]}